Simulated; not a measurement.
{"formula": "CdGa4As4S", "space_group": "R3m", "property": "point defect", "of": {"defect": "Ga on Cd's site"}, "method": {"name": "r²SCAN supercell at one k-point, searched from several starting structures in PBEsol, corrected for its size, and set against HSE06's band edges", "program": "VASP 6.6.1, with our DFT code for the band edges and the permittivity, and pydefect 0.10.1 for the correction", "known_error": "This sort of defect wasn't checked systematically, but donors' levels deeper than 0.1 eV were 0.4 eV from measured ones on average, and anion vacancies' 0.6 eV; formation energies were 0.5 eV off for Schottky and Frenkel pairs, nearly all in halides, and a like calculation of neutral oxygen vacancies was 0.8 eV off."}, "notes": ["Charges from +1 to −1 were calculated, in a supercell of 70 atoms whose images lie 10.6 Å apart. There, at one mean-value k-point, away from Γ, VASP relaxed ten defect structures with PBEsol, and then, with r²SCAN, the best at each charge that the defect held. A relaxation stops, often at its first step in the second functional, once it is predicted to gain under 4 meV more in the first or 8 meV in the second, and that gain is counted. One that runs out of steps may have up to 50 meV left. The size correction (after Kumagai and Oba) uses a static permittivity of 12.7 to 13.0 by axis."], "caution": "Some of these results are doubtful; see the notes after them.", "values": {"host_band_gap_eV": 1.24, "stable_charges": [1, 0], "transition_levels": [{"charges": "+1/0", "above_valence_band_eV": 1.23, "below_conduction_band_eV": 0.01, "kind": "shallow donor"}], "formation_energy_with_fermi_level_at_valence_band_top_eV": {"+1": -0.35, "0": 0.88, "-1": 2.59}, "formation_energy_with_fermi_level_in_mid_gap_eV": 0.27, "growth_for_these_energies": {"favours_the_defect": "most", "chemical_potentials_from_elements_at_0_K_eV": {"Ga": 0.0, "Cd": -0.06}, "in_equilibrium_with": ["the phases into which the crystal would decompose, in its place", "solid GaAs from the Materials Project", "solid GaS from the Materials Project"]}, "opposite_growth": {"chemical_potentials_from_elements_at_0_K_eV": {"Ga": -0.8, "Cd": -0.23}, "in_equilibrium_with": ["the phases into which the crystal would decompose, in its place", "solid CdS from the Materials Project", "solid Cd₃As₂ from the Materials Project", "solid CdAs₂ from the Materials Project"], "adds_to_formation_energy_eV": 0.63}}, "structure": {"cell": {"a": 4.02, "c": 49.762}, "sites": [["Cd", "3a", 0, 0, 0], ["Ga", "3a", 0, 0, 0.1997], ["Ga", "3a", 0, 0, 0.4016], ["Ga", "3a", 0, 0, 0.5984], ["Ga", "3a", 0, 0, 0.8006], ["As", "3a", 0, 0, 0.0521], ["As", "3a", 0, 0, 0.2492], ["As", "3a", 0, 0, 0.4512], ["As", "3a", 0, 0, 0.8502], ["S", "3a", 0, 0, 0.6447]], "relaxed_in": "r²SCAN", "starting_structure": "a calculated one from the Materials Project"}, "ground_state": {"method": "r²SCAN", "program": "our DFT code", "energy_above_hull_meV_per_atom": 7, "magnetic_order": "none"}, "notes_on_the_results": {"notes": ["Aligned by the mean electrostatic potential, HSE06's valence-band top lies 0.17 eV below r²SCAN's, and its conduction-band bottom 0.22 eV above r²SCAN's, whose gap is 0.85 eV with the supercell's settings. Unless it is said below, a deep level stays put while those edges move, so its depth changes by that edge's shift.", "The level (+1/0) is shallow: no deeper state of its electron was found by a search that began in PBEsol, and a hydrogen-like model with a calculated band mass of 0.08 free-electron masses binds it by under 0.01 eV. No negative state was found to be stable in the gap (though the crossing (+1/−1) lies only 0.23 eV inside the conduction band).", "At a charge of +1, it has 3 S at 2.35 Å and 1 As at 2.49 Å, where Cd had 3 S at 2.56 Å and 1 As at 2.59 Å.", "At a charge of −1 it or the atoms near it can rearrange, but the best such structure that was found misses being stable by 0.47 eV where it comes nearest: it has 2 S at 2.56 Å, 1 As at 2.59 Å and 2 Cd at 2.95 Å, where Cd had 3 S at 2.56 Å and 1 As at 2.59 Å (of which 1 S is now 3.65 Å away), and lies 1.4 Å off the site.", "These energies put the crystal 7 meV per atom above its competing phases of other formulas, which is within the functional's error, so it is taken as level with them, which narrows the chemical potentials' range or fixes them.", "With the Fermi level less than 0.35 eV above the valence-band top its energy is below zero, so it would form until it had pushed the Fermi level back.", "Places off the site weren't searched at a charge of +1, and so small an ion may lie lower at one. Only the nearest neighbours are listed, so longer bonds may be left out.", "The remaining notes are on the crystal's structure and ground state.", "At its size, the gap in r²SCAN is typically 20 to 40% too narrow, by our tests, and can be under half the real one."]}, "run_times": {"this_property": ["Our DFT code, r²SCAN single point (10 atoms, 49 k-points): 11 s on 4 vCPUs (AMD EPYC).", "Our DFT code, HSE06 single point (10 atoms, 100 k-points): 47 min on 16 vCPUs (AMD EPYC).", "Our DFT code, r²SCAN single point with band energies (10 atoms, 100 k-points, bands at 4 k-points): 13 s on 4 vCPUs (AMD EPYC).", "Our DFT code, r²SCAN DFPT Γ-point phonons, permittivity and Born charges with their ground state (10 atoms, 121 k-points, 484-point k-mesh for the density and further k-points of its own for the field's response): 3.7 min on 16 vCPUs (AMD EPYC).", "pydefect, finite-size charge corrections, 9 runs: 2 to 3 s each on 4 vCPUs, summing to 20 s.", "Its runs, timed or not, include those on the perfect crystal, and any on an element, but not those behind its hull of competing phases."]}}